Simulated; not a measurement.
{"formula": "CdSiSb2", "space_group": "I-42d", "property": "spin–orbit splittings at the band edges", "method": {"name": "r²SCAN with spin–orbit coupling", "program": "dft", "known_error": "In our tests on 11 semiconductors with no atom heavier than tellurium, r²SCAN's split-off energies were typically 5% under the measured ones (in Carrier and Wei, arXiv:cond-mat/0403409), while its gaps are usually too narrow, and its spin splittings have had only one test against measurement (Sakano et al., arXiv:1205.3005)."}, "notes": ["The bands, and so the gap, were made self-consistent with spin–orbit coupling, with no atom moved.", "Coordinates of k are in the reciprocal axes of the conventional cell.", "The remaining notes are on the crystal's structure and ground state.", "Without spin–orbit coupling, a narrow gap in r²SCAN+rVV10 of a compound of Sb, Te, Hg or Tl can be too wide as well as too narrow.", "With spin–orbit coupling a gap in r²SCAN+rVV10 is usually too narrow, so it needn't be nearer the real one than the gap without."], "values": {"r²SCAN_gap_without_the_coupling_eV": 0.65, "r²SCAN_gap_with_the_coupling_eV": 0.51, "valence_top_at": "near k = (0.01, 0, 0)", "conduction_bottom_at": "Γ", "valence_split_off_energy_eV": 0.64, "valence_spin_splitting_meV": 12, "valence_spin_splitting_coefficient_α_eV_Å": 0.57, "conduction_spin_splitting_meV": 0, "conduction_spin_splitting_coefficient_α_eV_Å": "under 0.05"}, "structure": {"cell": {"a": 6.318, "c": 11.984}, "sites": [["Cd", "4a", 0, 0, 0], ["Si", "4b", 0, 0, 0.5], ["Sb", "8d", 0.2788, 0.25, 0.125]], "relaxed_in": "r²SCAN+rVV10", "starting_structure": "a calculated one from the Alexandria database"}, "ground_state": {"method": "r²SCAN+rVV10", "program": "dft", "energy_above_hull_meV_per_atom": 79, "magnetic_order": "none"}, "notes_on_the_results": {"notes": ["Without the coupling, the valence edge at Γ has three levels within 215 meV. With it, the second pair of levels there lies 152 meV lower than the first, and the third 736 meV lower. That fits one threefold level which the crystal field has split, with a split-off energy of 638 meV, though the levels' orbitals weren't examined.", "Without the coupling, the conduction edge isn't a threefold level that lies clear of the other bands, so it gets no split-off energy.", "Spins at the valence edge: the band's two branches lie 12 meV apart. The edge lies 0.010 Å⁻¹ from Γ, where time reversal makes them meet, and 3.2 meV higher than the band there. Near Γ they part by 2αk, with a linear coefficient α of 0.57 eV Å across [0 0 1] and next to nothing along it. The spins turn the opposite way to k as k goes round the point, in Dresselhaus's pattern. Their component along any one axis makes up at most 50% of their squared length, with each direction of k weighted by its splitting squared. By the same measure, Rashba's pattern makes up 0%.", "Spins at the conduction edge: the band's two branches lie within 1 meV of each other. Near Γ they have no splitting that is linear in k, or one with a coefficient under 0.05 eV Å."]}, "run_times": {"this_property": ["r²SCAN single point, 2 runs (8 atoms): 6 s (36 k-points) and 9 s (200 k-points) on 4 vCPUs (AMD EPYC).", "r²SCAN single point with band energies, 2 runs (8 atoms, 5×5×5 k-mesh): 9 s (bands at 3 k-points) and 19 s (bands at 61 k-points) on 4 vCPUs (AMD EPYC).", "r²SCAN+SOC single point with band energies (8 atoms, 75 k-points, with a search for the band edges over many further k-points): 22 s on 16 vCPUs (AMD EPYC).", "Together these used 8.7 vCPU-minutes."]}}